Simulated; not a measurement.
{"formula": "K3Bi2TiTe6", "space_group": "C2/m", "property": "magnetic ordering temperature, exchange couplings and magnons", "method": {"name": "r²SCAN+rVV10 fit to collinear orders' energies, with a classical Monte Carlo", "program": "The DFT code and UppASD 6.0.2", "known_error": "On insulators in our tests, it came within a quarter of the measured ordering temperature for 8 of 17, and was mostly too high."}, "notes": ["These values belong to the calculated collinear order, which may well not be the real one, and another order would have others.", "The couplings are from the energies of collinear orders, with the relaxed crystal held. 10 runs were made, in cells of up to 24 atoms. The k-meshes have 24 to 32 points.", "The Curie–Weiss temperature is much rougher than an ordering temperature, and can have the wrong sign where couplings compete.", "A coupling's neighbours are the number of such pairs that an atom of its first site has, on average.", "With the same couplings, quantum spins S would have mean-field and Curie–Weiss temperatures (S + 1)/S times as large as these classical ones.", "The values leave out spin–orbit coupling.", "The remaining notes are on the crystal's structure and ground state.", "The ground state leaves out spin–orbit coupling, which may narrow or close its gap.", "Without spin–orbit coupling, the gap in r²SCAN+rVV10 of a compound of Pb, Bi or Po can be far wider than the real one, as it is in PbTe and Bi₂Te₃.", "r²SCAN+rVV10 can choose the wrong magnetic order, or give one to a crystal that really has none."], "caution": "Some of these results are doubtful; see the notes after them.", "values": {"curie_temperature_K": 8.2, "mean_field_temperature_K": 20, "curie_weiss_temperature_K": 20, "model_keeps_the_order": true, "magnon_bandwidth_meV": 20, "mean_spins_with_what_they_induce_μB": {"Ti": 1.0}, "chief_couplings": [{"pair": "Ti–Ti", "distance_Å": 7.7, "neighbours": 4, "J_meV": 1.28}]}, "structure": {"cell": {"a": 7.668, "b": 13.359, "c": 8.457, "beta": 107.65}, "sites": [["K", "2a", 0, 0, 0], ["K", "4g", 0, 0.3236, 0], ["Bi", "4h", 0, 0.1665, 0.5], ["Ti", "2d", 0, 0.5, 0.5], ["Te", "4i", 0.2636, 0, 0.7077], ["Te", "8j", 0.2225, 0.3445, 0.7042]], "relaxed_in": "r²SCAN+rVV10", "starting_structure": "a calculated one from the Alexandria database"}, "ground_state": {"method": "r²SCAN+rVV10", "program": "dft", "energy_above_hull_meV_per_atom": 15, "magnetic_order": "ferromagnetic", "kind_of_order_is_decided_in_this_method": false}, "notes_on_the_results": {"notes": ["They are fitted to E = −Σ J e·e over pairs of unit vectors, so a positive J favours parallel spins. There are 3 couplings, out to 8.5 Å, which take in those of longer bonds. Of the couplings, 2 are too small to tell from none, and taken as none. The fit misses the energies by 0.17 meV per spin, where those energies span 5.4 meV per spin. So large a misfit could hide weak couplings that matter, so the results are rough.", "All of one atom's couplings add up to: Ti +5.11 meV.", "In the model this order is stable against every small turn, so no spiral, canting or other order lies lower.", "In one direction its order has next to no stiffness, since its layers or chains are hardly coupled or since couplings cancel, and a lone layer or chain of such spins never quite orders. So the Monte Carlo's figure is only an estimate: the temperature at which the order spreads across the finite sample that was simulated, or across one of its layers. Whether and where the real crystal orders would depend on its anisotropy and on quantum fluctuations, which are left out.", "The magnons are from linear spin-wave theory without anisotropy, and some spins twist almost freely, at least in one direction, so no stiffness is given for the long waves.", "The remaining notes are on the crystal's structure and ground state.", "The magnetic order is undecided, since the lowest states are too close to rank with confidence.", "The gap depends on the order: in r²SCAN+rVV10 and on the same k-points, another state, with opposed spins and no net moment, has a gap that is 0.08 eV wider."]}, "run_times": {"this_property": ["r²SCAN+rVV10 single point, 10 runs (24 atoms, spin-polarised): from 12 s (24 k-points) to 51 s (32 k-points) on 16 vCPUs, summing to 6.3 min.", "UppASD, classical Heisenberg Monte Carlo temperature scan with the model's ground state and spin waves (1 spin and 2 couplings per cell, supercells of some thousands of spins): 17 s on 16 vCPUs (Intel Xeon).", "Together these used 1.8 vCPU-hours."]}}